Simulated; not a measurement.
{"formula": "Ni6GaGe", "space_group": "P4/mmm", "property": "orbital make-up of the electronic states", "method": {"name": "r²SCAN, with Löwdin's projections of the states", "program": "our DFT code", "known_error": "In our tests on 61 crystals, our DFT code and VASP agreed within 0.05 eV on a centre and 1 point on a share nine times in ten, but another choice of orbitals often changes a share by 10 to 60% of itself, and typically moves a centre by 0.1 eV, or by 0.3 for an early metal's d and 0.7 for a metal's p."}, "notes": ["Our DFT code projects the states on free atoms' orbitals, made orthogonal by Löwdin's method, and our own script averages over energy, so counts and shares are approximate.", "A shell's centre is the mean energy of the middle 80% of its filled states, over all its element's atoms, and its marks are the means around their 10% and 90% points. Its count includes its share of the bonds, so a formally empty shell has one too.", "Energies are from the Fermi level, and states are counted down to −12 eV, or −17 for Ga 4s, Ga 4p, Ge 4s and Ge 4p. A shell may have gaps between its marks, so its centre is a mean and needn't be a level. Weight in a distant band can pull a mark far out, and the centre too.", "Densities of states are of both spins, and are converged to about 5%, except beside narrow peaks and in dips. Those at the Fermi level are averaged over about 0.1 eV, so beside a steep edge they take in its tail.", "The rest of the states lies in shells that aren't named, such as most elements' outer s, or in no orbital, as between the atoms. Most metals' empty p shells aren't projected on, so their neighbours' counts and shares take in part of that weight."], "caution": "The crystal's structure or ground state is in some doubt; see the notes after the results.", "values": {"filled_shells": {"Ni 3d": {"electrons_per_atom": 8.8, "centre_eV": -2.03, "lower_mark_eV": -3.9, "upper_mark_eV": -0.7}, "Ga 4s": {"electrons_per_atom": 1.3, "centre_eV": -7.43, "lower_mark_eV": -9.8, "upper_mark_eV": -2.1}, "Ga 4p": {"electrons_per_atom": 2.5, "centre_eV": -4.37, "lower_mark_eV": -7.6, "upper_mark_eV": -1.9}, "Ge 4s": {"electrons_per_atom": 1.5, "centre_eV": -9.71, "lower_mark_eV": -11.8, "upper_mark_eV": -2.9}, "Ge 4p": {"electrons_per_atom": 3.0, "centre_eV": -4.96, "lower_mark_eV": -7.4, "upper_mark_eV": -2.2}}, "states_at_the_fermi_level_per_eV_per_atom": 0.63, "mean_states_per_eV_per_atom_in_ranges_from_the_fermi_level": {"−1.5 to 0 eV": 1.95, "−0.3 to 0 eV": 0.49, "0 to 0.3 eV": 0.55, "0 to 1.5 eV": 0.45}, "shares_at_the_fermi_level_percent": {"Ni 3d": 93, "Ge 4p": 2, "Ga 4s": 1, "Ga 4p": 1, "the rest": 2}, "states_at_the_fermi_level_per_eV_per_atom_of_its_element": {"Ni 3d": 0.78, "Ga 4s": 0.058, "Ga 4p": 0.051, "Ge 4s": 0.009, "Ge 4p": 0.086}}, "structure": {"cell": {"a": 3.536, "c": 7.073}, "sites": [["Ni", "1a", 0, 0, 0], ["Ni", "1b", 0, 0, 0.5], ["Ni", "4i", 0, 0.5, 0.2512], ["Ga", "1c", 0.5, 0.5, 0], ["Ge", "1d", 0.5, 0.5, 0.5]], "relaxed_in": "r²SCAN", "starting_structure": "a calculated one from the Materials Project"}, "ground_state": {"method": "r²SCAN", "program": "our DFT code", "energy_above_hull_meV_per_atom": 0, "magnetic_order": "ferromagnetic"}, "notes_on_the_results": {"notes": ["Within 1.5 eV of the Fermi level the density of states, per eV and atom and averaged over about 0.1 eV, is highest (3.21) at −1.35 eV. It stays above half of that from −1.63 to −0.58 eV, which reaches beyond those 1.5 eV. Within 1.5 eV of the Fermi level it is lowest (0.33) at the upper end of that range.", "The remaining notes are on the crystal's structure and ground state.", "DFT often gives a metal weak moments that the real one lacks, so this one's may not be real."]}, "run_times": {"this_property": ["Our DFT code, r²SCAN single point with density of states (8 atoms, 500 k-points, 3,610-point k-mesh for the density of states, spin-polarised): 28 s on 16 vCPUs (AMD EPYC)."]}}